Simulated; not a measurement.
{"formula": "V6SiSb", "space_group": "Pm-3", "property": "surface energy and work function", "of": {"face": "(1 1 0)", "terminations": ["V, with SiSb at 0.80 Å beneath it as cut", "V, with 2 V at 0.80 Å beneath it as cut"]}, "method": {"name": "r²SCAN on a slab", "program": "dft", "known_error": "In our r²SCAN tests, work functions were 0.2 eV too low on average and up to 0.7 (37 faces of 16 crystals), and five elements' mean surface energies within 21% of measurement; compounds' are untested."}, "notes": ["The surface stress is rough: in our test on one face of a metal, it went from 0.8 to 1.9 N/m with the mesh and the thickness.", "The cut parts a slightly buckled plane of atoms, and a face that ends in the whole plane can have very different values.", "The cut breaks 43.0 V–V (2.53 to 2.94 Å), 18.4 V–Sb (2.71 Å) and 12.3 V–Si (2.65 Å) bonds per nm², for the two new faces together.", "The slab's two sides differ, so its energy and stress are their means, and any pair of numbers is in the order of the terminations.", "The slab is bare and stoichiometric. A learned potential (PET-OMat) chose its cut and starting positions, from which r²SCAN relaxed it, with its middle held. A reconstruction may have been missed, and no other thickness was tried.", "The values leave out spin–orbit coupling."], "structure": {"cell": {"a": 4.799}, "sites": [["V", "6f", 0.2365, 0, 0.5], ["Si", "1a", 0, 0, 0], ["Sb", "1b", 0.5, 0.5, 0.5]], "relaxed_in": "r²SCAN", "starting_structure": "a calculated one, made by putting other elements into a structure from the Materials Project or the Crystallography Open Database and relaxing it with the learned potential PET-OMat", "slab": {"atoms": 32, "thickness_A": 13.6, "surface_cell": {"a": 4.8, "b": 6.79, "gamma": 90.0}}}, "values": {"mean_surface_energy_J_per_m2": 2.49, "work_function_eV": [3.65, 3.82], "mean_tensile_surface_stress_averaged_over_directions_N_per_m": 1.3, "outer_atoms_move_out_from_slab_middle_A": [{"V": -0.3}, {"V": -0.33}]}, "ground_state": {"method": "r²SCAN", "program": "dft", "energy_above_hull_meV_per_atom": 25, "magnetic_order": "none"}, "notes_on_the_results": {"notes": ["Another cut of this face gives 2.45 J/m², as the mean of its two sides.", "Another cut of this face gives 2.53 J/m²."]}, "run_times": {"this_property": ["The learned potential PET-OMat, first guess at the structure, which DFT may not use (8 atoms): 9 s on 4 vCPUs (Intel Xeon).", "The learned potential PET-OMat, screening and relaxations of candidate slabs, 3 runs (at most 112 atoms): from 54 s (1 face) to 2.6 min (8 faces) on 16 vCPUs, summing to 4.6 min.", "r²SCAN relaxation in a fixed cell, 6 runs (cell with vacuum): from 21 s (32 atoms, 36 k-points, 5 steps) to 3.0 min (64 atoms, 24 k-points, 12 steps) on 16 vCPUs, summing to 8.8 min.", "r²SCAN single point, 8 runs: from 23 s (16 atoms, 960 k-points) to 4.2 min (64 atoms, 40 k-points, cell with vacuum) on 16 vCPUs, summing to 9.3 min.", "r²SCAN single point, 3 runs (8 atoms): from 65 s (1,536 k-points) to 2.6 min (1,920 k-points) on 4 vCPUs (Intel Xeon), summing to 5.3 min.", "Together these used 6.4 vCPU-hours.", "These runs were for 6 cuts of its faces together."]}}